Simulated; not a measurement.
{"fragment": "Al(N(CH3)2)Cl2", "formula": "AlC2H6NCl2", "face": "RuAl(110)", "about": "Part of a network of reactions for the thermal atomic layer deposition of RuAl on itself. The slab was cut from the crystal at rev-vdW-DF2's lattice (a = 2.993 Å), and is 6.3 Å thick, with its lowest 50% of atoms held and Al and Ru outermost. In rev-vdW-DF2 its surface energy is 42% above that of the lowest face that was tried, (100), at chemical potentials midway between those of the film's equilibria with its two neighbouring solids. In rev-vdW-DF2's tests of this slab with Cl, CO and an adatom, a finer k-mesh than the energies' moved an energy of adsorption by up to 0.007 eV (0.4%), a wider cell (where the site was the same) by 0.01 eV (0.6%), and more held layers by 0.05 eV (2.7%), where the percentages are of those energies' mean size. The clean slab has no moment in rev-vdW-DF2, but r²SCAN+rVV10 has a magnetic state that is 1 meV an atom lower, which isn't used.", "method": "Plane-wave PAW DFT. rev-vdW-DF2 made the structures and vibrations, from starts that learned potentials proposed, and r²SCAN+rVV10, optB88-vdW and RPBE are single points on those structures. optB88-vdW is close kin to rev-vdW-DF2, so their agreement shows little, and RPBE has no dispersion, so it binds large fragments too weakly. A star marks what is adsorbed. Each fragment is alone in its cell on a clean face, where a film that grows is crowded and rough. Energies are electronic, with no zero-point energy unless they say so. The slab is Al32Ru32, with its lowest 32 atoms held, in a cell of 1.01 nm² by 22.5 Å, with a dipole correction. Its k-mesh is 2×2 shifted for structures and 3×3 for energies, which are extrapolated from a Gaussian smearing of 0.2 eV. Each energy had a search for lower electronic states. rev-vdW-DF2's also tested for a magnet, and the other methods have spin only where it found one. Free molecules and solids were relaxed in rev-vdW-DF2 too, in cells and meshes of their own, and each method has one cutoff for them and the slab. Atoms count as bonded within 1.22 times the sum of their covalent radii plus 0.1 Å, and hollows of different stacking aren't told apart. Wavenumbers are with the slab held still, so by the reduced mass the stretch of a bond to one of its atoms is too low, by up to about half where that atom is much the lighter.", "search": "The learned potential PET-MAD relaxed 112 starts, which were made by docking it at random sites. It then tried 96 changes to the lowest. Another learned potential relaxed 144 more starts. DFT relaxed 2 of the proposed structures.", "known_errors": ["Against 9 binding energies of H, O and small molecules on Ru, Rh and Ir, derived from measurements, the mean absolute error was 0.33 eV (29% of the mean size) in rev-vdW-DF2, 0.49 (43%) in r²SCAN+rVV10, 0.33 (29%) in optB88-vdW and 0.29 (25%) in RPBE. In rev-vdW-DF2, all of them were too strong. RPBE's error is mostly that of NH₃ and two alkanes, which it binds too weakly or not at all. In rev-vdW-DF2, 7 differences between them of over 0.2 eV (0.61 on average) were 25% off, and 100% had the right sign. So rev-vdW-DF2 missed our pass mark (0.2 eV and 25%, with differences under 50% off and 85% right in sign). Trends between faces are barely tested. No measured case had a halogen, a precursor or a large ligand, or was on Mo or a compound.", "In all 26 whole reactions that were checked against tabulated enthalpies (of metal halides, carbonyls and RuO₄), all four methods put the way from the gaseous precursor to the film too far uphill, by a mean 1.6 to 1.9 eV a molecule (47% to 57% of the mean size). Their spread doesn't show this error, and how it's shared among the steps is unknown.", "A random 75 early fragments were searched again, about three times as hard and from another seed. In rev-vdW-DF2 that found a state over 0.1 eV lower (3% of a mean formation energy) in 6 of them, by at most 0.8 eV. The larger ones among them had had about 50 to 65 starts on PET-MAD, where later ones have 112."], "first_starts_that_became_something_else_on_PET-MAD": {"Al(N(CH3)2)Cl* + Cl*": 18, "Al(N(CH3)2)* + 2 Cl*": 2}, "adsorption_energy_eV": {"reaction": "Al(N(CH3)2)Cl2(g) → Al(N(CH3)2)Cl2*", "rev-vdW-DF2": -2.65, "r²SCAN+rVV10": -3.0, "optB88-vdW": -2.6, "RPBE": -1.09, "range": "1.91 eV, 82% of their mean size (0.40 eV without RPBE)", "signs": "agree"}, "formation_energy_eV": {"reaction": "Al(solid) + 2 CH4(g) + NH3(g) + 2 HCl(g) → Al(N(CH3)2)Cl2* + 3.5 H2(g)", "rev-vdW-DF2": -3.19, "r²SCAN+rVV10": -3.37, "optB88-vdW": -3.44, "RPBE": -1.07, "range": "2.37 eV, 86% of their mean size (0.25 eV without RPBE)", "signs": "agree"}, "desorption": {"about": "Whole, by detailed balance with an ideal gas, assuming that every collision sticks with no barrier, on 15 sites a nm². It may react sooner. The adsorbate's atoms vibrate harmonically on a rigid slab, with imaginary modes and those under 50 cm⁻¹ raised to that, which understates the entropy of what is loosely bound.", "°C": [200, 300, 400], "rev-vdW-DF2_zero_point_change_on_adsorbing_eV": -0.09, "free_energy_of_adsorption_at_10_Pa_eV": {"rev-vdW-DF2": [-1.31, -1.02, -0.73], "r²SCAN+rVV10": [-1.65, -1.36, -1.07], "optB88-vdW": [-1.26, -0.96, -0.67], "RPBE": [0.26, 0.55, 0.84]}, "log10_rate_constant_per_s": {"rev-vdW-DF2": [-10.1, -5.1, -1.7], "r²SCAN+rVV10": [-13.8, -8.2, -4.3], "optB88-vdW": [-9.5, -4.7, -1.3], "RPBE": [6.6, 8.6, 10.0], "range": [20.4, 16.8, 14.3], "range_without_RPBE": [4.3, 3.5, 3.0]}}, "in_rev-vdW-DF2": {"bonded": "Al to 1 Al and 2 Ru; Cl to 1 Ru (×2)", "bonds_to_the_slab_Å": {"Al1–Ru(s)": [2.62, 2.62], "Al1–Al(s)": [2.7], "Cl11–Ru(s)": [2.63], "Cl12–Ru(s)": [2.63]}, "own_bonds_Å": {"C2–H5": 1.18, "Al1–N6": 1.87, "C2–N6": 1.42, "N6–C7": 1.42, "C7–H9": 1.18, "Al1–Cl11": 2.21, "Al1–Cl12": 2.21}, "bader_charge_e": 0.01, "bader_charges_e": {"Al1": 2.08, "C2": 0.36, "N6": -1.34, "C7": 0.36, "Cl11": -0.73, "Cl12": -0.73}, "work_function_eV": {"clean": 4.91, "with_it": 4.6}, "d_band_centre_of_the_bonded_atoms_when_clean_eV": -0.83, "largest_move_of_a_slab_atom_Å": 0.18, "wavenumbers_cm-1": "60 72 76 120 126 136 143 167 196 235 258 300 312 330 371 406 453 589 944 967 1039 1044 1142 1193 1283 1298 1301 1339 1413 1437 2115 2204 2941 2943 3031 3032", "poses_and_their_eV_above_it_on_the_structures_mesh": [["Al to 1 Al and 2 Ru; Cl to 1 Ru (×2)", 0.0], ["Al to 1 Al and 2 Ru; N to 1 Ru; Cl to 1 Ru", 0.06]], "structure_Å": "Al1 0.00 0.00 2.13; C2 2.69 -0.45 2.96; H3 3.35 -0.95 3.70; H4 2.72 0.64 3.09; H5 3.23 -0.66 1.93; N6 1.37 -0.97 2.97; C7 1.33 -2.39 2.96; H8 2.01 -2.84 3.70; H9 1.70 -2.82 1.93; H10 0.31 -2.78 3.09; Cl11 -1.93 -0.92 2.71; Cl12 0.22 2.12 2.71; Al(s) 1.21 -0.86 -0.13; Ru(s) -1.41 -0.93 0.12; Ru(s) 0.41 1.64 0.12"}, "run_times": ["a search for a fragment's poses with the learned potential PET-MAD (76 atoms): 561 s on 16 vCPUs (AMD EPYC).", "relaxations with a learned potential, and not DFT (76 atoms): 30 s on one shared H100.", "rev-vdW-DF2 relaxation of a slab, 3 runs (64 to 76 atoms): 22 to 100 s each on 16 vCPUs (AMD EPYC, Intel Xeon).", "rev-vdW-DF2 single point on a slab, with a search for lower electronic states, 4 runs (64 to 76 atoms): 40 to 829 s each on 16 vCPUs (AMD EPYC, Intel Xeon).", "r²SCAN+rVV10 single point on a slab, with a search for lower electronic states, 2 runs (64 to 76 atoms): 60 to 108 s each on 16 vCPUs (AMD EPYC).", "optB88-vdW single point on a slab, with a search for lower electronic states, 2 runs (64 to 76 atoms): 24 to 61 s each on 16 vCPUs (AMD EPYC, Intel Xeon).", "RPBE single point on a slab, with a search for lower electronic states, 2 runs (64 to 76 atoms): 20 to 22 s each on 16 vCPUs (AMD EPYC, Intel Xeon).", "rev-vdW-DF2 force constants of an adsorbate by finite differences in the DFT code, 2 runs (76 atoms): 465 to 1,105 s each on 16 vCPUs (Intel Xeon)."]}